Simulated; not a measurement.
{"formula": "NiRh2Zn4", "space_group": "I4/mmm", "property": "plasma frequency and Fermi velocity", "method": {"name": "r²SCAN", "program": "The DFT code and BoltzTraP2 26.3.1", "known_error": "In our tests on 28 metals, its plasma frequencies missed the measured ones by 13% in the median and were mostly too high, most of all in the magnets Fe and FeSn, at 1.7 and 2.6 times the measured."}, "notes": ["BoltzTraP2 interpolated the bands from 196 irreducible k-points. The sums over the Fermi surface are at 300 K, without spin–orbit coupling. The plasma frequency is Drude's, unscreened. All electrons are taken to have one mean free path λ, which isn't calculated. Correlations that make electrons heavier are left out."], "structure": {"cell": {"a": 5.739, "c": 6.009}, "sites": [["Ni", "2a", 0, 0, 0], ["Rh", "4c", 0, 0.5, 0], ["Zn", "8f", 0.25, 0.25, 0.25]], "relaxed_in": "r²SCAN", "starting_structure": "a calculated one from the Alexandria database"}, "values": {"plasma_frequency_eV": 4.12, "rms_fermi_velocity_1e5_m_per_s": 7.35, "resistivity_times_mean_free_path_1e-16_ohm_m2": 21.7, "lowest_plasma_frequency_eV": 3.5, "highest_plasma_frequency_eV": 4.39, "resistivity_times_mean_free_path_along_best_axis_1e-16_ohm_m2": 19.3, "resistivity_times_mean_free_path_along_worst_axis_1e-16_ohm_m2": 28.7}, "ground_state": {"method": "r²SCAN", "program": "dft", "energy_above_hull_meV_per_atom": 30, "magnetic_order": "none"}, "notes_on_the_results": {"notes": ["The plasma frequency is 4.39 eV in the ab plane and 3.50 along c, with a root mean square of 4.12. On their own k-mesh, these sums have 0.17 states per eV and atom at the Fermi level.", "The resistivity times λ is 19.3 × 10⁻¹⁶ Ω m² in the ab plane and 28.7 along c, with a harmonic mean of 21.7."]}, "run_times": {"this_property": ["r²SCAN single point with band energies, 2 runs (7 atoms, 8×8×8 k-mesh): 8 s (bands at 75 k-points) and 13 s (bands at 196 k-points) on 4 vCPUs (AMD EPYC).", "r²SCAN single point with band energies (7 atoms, 8×8×8 k-mesh, bands at 320 k-points): 11 s on 16 vCPUs (AMD EPYC).", "BoltzTraP2, band interpolation and Boltzmann transport, 2 runs (7 atoms, 4 bands): 10 s (75 irreducible k-points) and 11 s (196 irreducible k-points) on 4 vCPUs (AMD EPYC).", "Together these used 5.7 vCPU-minutes."]}}